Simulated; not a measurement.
{"formula": "OsOBr2", "space_group": "Immm", "property": "a calculation that gave no result", "of": {"calculation": "magnetocrystalline anisotropy", "settings": {"functional": "r2SCAN", "self-consistent": false}}, "method": {"name": "magnetocrystalline anisotropy, for the crystal as relaxed in r²SCAN+rVV10", "program": "dft"}, "notes": ["The remaining notes are on the crystal's structure and ground state.", "Without a U, the gap in r²SCAN+rVV10 of a compound with moments on an open d shell can be several times too narrow.", "r²SCAN+rVV10 can choose the wrong magnetic order, or give one to a crystal that really has none."], "caution": "The crystal's structure or ground state is in some doubt; see the notes after the results.", "structure": {"cell": {"a": 3.701, "b": 3.767, "c": 11.911}, "sites": [["Os", "2a", 0, 0, 0], ["O", "2b", 0, 0.5, 0.5], ["Br", "4j", 0.5, 0, 0.3577]], "relaxed_in": "r²SCAN+rVV10", "starting_structure": "a calculated one from the Open Quantum Materials Database"}, "ground_state": {"method": "r²SCAN+rVV10", "program": "dft", "energy_above_hull_meV_per_atom": 0, "magnetic_order": "antiferromagnetic"}, "notes_on_the_results": {"notes": ["The anisotropy is not settled, since second variation couldn't be solved, and self-consistent runs alone aren't made for an order of so low a symmetry. The finest k-mesh has 108 points, with a smearing of 0.05 eV.", "The remaining notes are on the crystal's structure and ground state.", "The ground state leaves out spin–orbit coupling, which is strong on Os, and can change or remove the moments, and with them the order and any gap.", "By the formula's charges, its Os has four 5d electrons, and in an octahedron spin–orbit coupling usually leaves such an ion with no moment (J = 0). So the real crystal may well have no moments on Os, and no order of them. In our tests K₂OsBr₆ and Ba₂YIrO₆ kept their moments even with the coupling, though both are really non-magnetic (Warzanowski et al., doi:10.1103/PhysRevB.108.125120, 2023; and Hammerath et al., arXiv:1707.06027, 2017)."]}, "run_times": {"this_calculation": ["r²SCAN single point with force-theorem magnetic anisotropy, stopped by an error (8 atoms, 108 k-points, spin-polarised): 18 s on 16 vCPUs (Intel Xeon).", "r²SCAN single point (8 atoms, 108 k-points, spin-polarised): 25 s on 4 vCPUs (Intel Xeon).", "pymatgen, Ewald sums of magnetic dipoles: 1 s on 4 vCPUs (Intel Xeon).", "Together these used 6.5 vCPU-minutes."]}}